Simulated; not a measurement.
{"formula": "PbNbS2", "space_group": "P6_3/mmc", "property": "optical response and colour of a metal", "method": {"name": "r²SCAN", "program": "dft", "known_error": "In our tests on 21 metals, its reflectance near 633 nm missed the measured one by 4 percentage points in the median, but by 19 to 28 in copper, TiN and AuAl₂, and in an earlier test by 38 in VN."}, "notes": ["The spectrum is that of independent particles, without local fields or spin–orbit coupling. The free electrons' damping isn't calculated, but taken as 0.1 eV. The transitions between bands are smeared by 0.1 eV, and their lifetimes, which would smooth peaks and dips, are left out.", "A reflectance is a flat surface's at normal incidence, and the colour is that of its mirror reflection in daylight. They and ε are means over polarisations. The film is free-standing and has that mean ε, and the sunlight is AM1.5G. The sphere is far smaller than the wavelength, and a value for a range is a mean over photon energy. The dip is the lowest clear local minimum from 390 to 750 nm, and its place is only rough.", "The lowest plasmon is taken as the first energy at which ε₁ rises through zero with an ε₂ under 2, or under 5 if that zero is sharp. The strongest peak of energy loss can lie far higher. Over 8 eV ε₁ often grazes zero, so the plasmon can be many eV wide, and another zero could have counted. Its energy hasn't been tested against measurement."], "values": {"unscreened_plasma_energy_of_free_electrons_eV": 4.41, "least_unscreened_plasma_energy_over_polarisations_eV": 2.63, "polarisation_of_plasmon_and_onset": "across c", "lowest_plasmon_eV": 8.91, "interband_onset_eV": null, "reflectance_percent": {"450 nm": 42, "550 nm": 40, "633 nm": 37, "650 nm": 36}, "permittivity_at_633_nm": {"ε1": 5.4, "ε2": 10}, "dip_in_reflectance": {"wavelength_nm": 690, "reflectance_percent": 35}, "interband_ε2": {"0.5 eV": 14, "0.75 eV": 9.2, "1 eV": 8.4, "1.25 eV": 4.2, "1.5 eV": 13, "2 eV": 10, "3 eV": 11, "5 eV": 13}, "colour_CIELAB": {"L*": 69, "a*": -2, "b*": -3, "C*": 4}, "sunlight_absorbed_by_an_opaque_piece_percent": 52, "daylight_through_a_10_nm_film_percent": 38, "width_of_hyperbolic_range_eV": 0.37, "absorption_of_a_small_sphere_in_water_um2_per_um3": {"400 to 700 nm": 14, "700 to 1350 nm": 8.8}, "mean_interband_ε2_from_800_to_2500_nm": 8.2}, "structure": {"cell": {"a": 3.379, "c": 17.85}, "sites": [["Pb", "2a", 0, 0, 0], ["Nb", "2c", "1/3", "2/3", 0.25], ["S", "4e", 0, 0, 0.1639]], "relaxed_in": "r²SCAN", "starting_structure": "a calculated one from the Materials Project"}, "ground_state": {"method": "r²SCAN", "program": "dft", "energy_above_hull_meV_per_atom": 0, "magnetic_order": "none"}, "notes_on_the_results": {"notes": ["The free electrons' plasma energy is 4.41 eV (5.1 across c and 2.6 along c). The plasmon is given for light polarised across c, where the crystal conducts best. That polarisation's ε₁ first rises through zero at 1.39 eV, but with an ε₂ of 7.9 that is too damped to count as a plasmon. The lowest zero that is sharp, or has little loss, is the plasmon at 8.91 eV.", "Up to 8 eV, the mean ε₂ of the transitions between bands has local peaks of 11 at 3.0 eV and 13 at 4.9 eV. For light polarised across c, the ε₂ of the transitions between bands is already over 1 at 0.3 eV, the lowest energy that is looked at, so no onset is given. A clear window, in which it stays under 1 just above the plasmon, is looked for only where the plasmon lies under 5 eV.", "At 633 nm, by axis, ε is 4.5 + 13i across c and 7.1 + 4.8i along c. Depending on the polarisation, it reflects 42% across c and 26% along c, a contrast of 16 points.", "Between 0.5 and 5 eV, a small sphere of it in water absorbs with its most prominent peak at 3.72 eV, where its cross-section for each volume is 54 μm² per μm³ and ε is −1.9 + 4.7i for the polarisation that absorbs most. The sphere's plasmon needs ε₁ near −3.5 and a small ε₂.", "From 0.91 eV to 1.28 eV the crystal is hyperbolic: ε₁ is negative for one polarisation and positive for another, and in both larger in size than ε₂. The loss matters least at 1.08 eV, where ε is −18 + 10i across c and 7.3 + 3.0i along c. Its lower end is set by the positive ε₁, and just beyond it ε is 4.3 + 4.5i along c. Its upper end is set by the negative ε₁, and just beyond it ε is −5.9 + 6.3i across c.", "The remaining notes are on the crystal's structure and ground state.", "Spin–orbit coupling takes the ground state's density of states at the Fermi level from 0.30 to 0.43 per eV per atom."]}, "run_times": {"this_property": ["r²SCAN single point with independent-particle optics (8 atoms, 507 k-points, 61 empty bands): 18 min on 4 vCPUs (AMD EPYC)."]}}